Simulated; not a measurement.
{"property": "hyperfine couplings of a paramagnetic defect, as ESR and ENDOR would see them", "host": "bixbyite In₂O₃", "formula": "In2O3", "defect": "Ti on a site of In next to an interstitial O", "symbol": "Ti_In–O_i", "charge": 2, "spin_S": "1/2", "lies_on": "site 2 of In's 2 kinds (6 O at a mean 2.19 Å in the crystal)", "method": "Every coupling is calculated by DFT, and not measured, in the plane-wave PAW program VASP 6.6.1 (a patched build), with the tensors as in Szász, Hornos, Marsman and Gali (Phys. Rev. B 88, 075202). Each is under its method's name: the screened hybrid HSE06; DD-PBE0, an unscreened hybrid with a share of 1/ε∞ = 0.232 of exact exchange (with ε∞ from r²SCAN in our DFT code); the meta-GGA r²SCAN; or the GGA PBEsol. With less exact exchange a trapped carrier tends to spread further. The cell has 160 sites, on r²SCAN's lattice from our DFT code, with the Γ point alone, a cutoff of 400 eV and the PAW files In_d, O and Ti_sv. The starting structure and the spin came from an earlier search over sites, shapes and spins, in r²SCAN and HSE06 in our DFT code. HSE06 relaxed it at that spin, aiming at forces under 0.05 eV/Å. Each method was then made self-consistent at that one structure and spin, from HSE06's orbitals. The contact term includes VASP's perturbative term for the core's polarisation at O and Ti, which VASP finds with a GGA's potential in every method. It leaves out the frozen core's polarisation at In. The calculation is scalar-relativistic, with no spin–orbit coupling, and so has no g shift and no orbital term. It has no vibrations either. Nuclear spins, moments and abundances are from EasySpin's table, after Stone (IAEA INDC(NDS)-0658 and 0650).", "lab_check": "For nuclei other than transition-metal guests' own, the method passed its check against 73 measured couplings of 45 centres: HSE06's median error in a coupling's size was 7%, with 65 within 30%. DD-PBE0's was 7%, r²SCAN's 10% and PBEsol's 19%. HSE06's median error in 16 measured quadrupole couplings' sizes was 8%, and 58 of 71 centres had the point group of their source's model. Signs weren't checked, and many of the measured values were read from abstracts or from others' tables. Another 8 measured centres have no finished calculation.", "known_error": "In tests in HSE06 on a few centres, the largest coupling of the atom with the most spin changed by up to 7% in a cell twice as large (5 centres, in SiC, AlN, Si₃N₄ and HfO₂), by up to 3% with a higher cutoff and finer grids (9 centres), and by under 1% when relaxed further (10). In the first two of those tests, weaker couplings changed by up to 11% and 6%. All of those were at the Γ point. For five more centres in smaller cells of InGaZnO₄, In₂O₃ and ZnO, three of them at a mean-value point, the higher cutoff and finer grids changed none by over 4%. In narrower gaps the spin reaches further, and the errors are larger: for Se⁺ in Si, in PBEsol, 512 sites on a mesh changed the nearest Si's coupling by about 20%, and a weaker one by over a factor of two. Each PAW file was tested on a few small radicals or free ions, against all-electron X2C in PySCF in the same functional, with the coupling's operator by our own code. Each isotope below has VASP's error in a for the worst test with s-like spin, and for the worst with pure p or d spin, whose a comes from polarisation alone, where there was such a test. Those errors are percentages of the all-electron HSE06 value, and a positive one lies on the side away from zero. With p or d spin, much of r²SCAN's and PBEsol's difference from HSE06 in a is this error in the core's treatment, so b and the atoms' spins compare the functionals more fairly. The field gradients weren't tested in that way. Quadrupole couplings of B, Zn, Ga, Ge and In may be somewhat off. Searching 61 defects again, with three times the random moves, found a lower state at 7 of their 183 stable charges (4%).", "definitions": "Couplings are for H = S·A·I, with the state's whole spin S, and include the sign of the isotope's magnetic moment. The isotropic part a is the contact term. The axial part b is half of the dipolar principal value of largest size, so an axial tensor has a + 2b along its axis and a − b across it. At g = 2, 28.0 MHz splits a line by 1 mT. Vzz is the electric field gradient's principal value of largest size, and η is |Vxx − Vyy|/|Vzz|. In the methods other than HSE06, b and Vzz are from the principal values whose axes lie nearest to HSE06's. An atom's spin is the net spin, in electrons, of all the space that is nearer to it than to any other atom, so a vacancy's is shared among its neighbours. The parts by angular momentum are those within its PAW sphere, which misses much of a diffuse orbital and can take in some of a neighbour's. Places are in Å from the defect's middle. They and the axes are in the Cartesian frame of the primitive cell below. A small v is a vacancy.", "structure_in_HSE06": {"in_words": "One Ti lies on a 6-fold site of In, with 7 O at 1.91 to 2.13 Å. One O lies 0.97 Å from a 4-fold site of O, with 1 O at 1.31 Å, 1 Ti at 2.13 Å and 1 In at 2.27 Å. Those two atoms are 2.13 Å apart. Of the host's other atoms, these have drawn apart: In–O from 2.21 to 3.11 Å.", "atoms_as_element_x_y_z_spin": ["O 0.66 0.17 0.81 0.53", "Ti -0.66 -0.17 -0.81 -0.02", "O -0.21 1.15 0.74 0.42", "O -1.89 -1.16 -1.89 0.00", "O -1.46 -1.06 0.69 0.03", "O 0.67 -1.51 -1.39 0.00", "O -1.82 1.40 -1.38 0.00", "O 0.80 1.11 -1.69 0.01", "In 2.23 0.24 2.45 0.00", "O 3.08 1.54 0.87 0.01", "O 0.91 -1.22 3.24 0.01", "In 1.74 2.61 -0.35 0.00", "O 3.18 -1.22 1.29 0.00"]}, "spin_on_all_atoms_by_element": {"HSE06": {"In": 0.0, "O": 1.02, "Ti": -0.02}, "DD-PBE0": {"In": 0.0, "O": 1.02, "Ti": -0.02}, "r²SCAN": {"In": -0.01, "O": 1.03, "Ti": -0.02}, "PBEsol": {"In": 0.0, "O": 1.02, "Ti": -0.02}}, "isotopes": {"¹⁷O": {"I": "5/2", "γ/2π_MHz/T": -5.774, "Q_barn": -0.0256, "natural_abundance_percent": 0.038, "tests_on_radicals": {"with s-like spin": {"all_electron_a_in_HSE06_MHz": -275, "VASP's_error_percent": {"HSE06": 3, "r²SCAN": 15, "PBEsol": 6}}, "with pure p spin": {"all_electron_a_in_HSE06_MHz": -58.8, "VASP's_error_percent": {"HSE06": 5, "r²SCAN": 69, "PBEsol": 19}}, "VASP's_error_in_b_in_HSE06_percent": 2}}, "⁴⁷Ti": {"I": "5/2", "γ/2π_MHz/T": -2.404, "Q_barn": 0.302, "natural_abundance_percent": 7.44, "tests_on_radicals": {"with pure d spin": {"all_electron_a_in_HSE06_MHz": 54.8, "VASP's_error_percent": {"HSE06": 21, "r²SCAN": -7}}, "with s-like spin": {"all_electron_a_in_HSE06_MHz": -40.1, "VASP's_error_percent": {"HSE06": -18, "r²SCAN": 28, "PBEsol": -20}}, "VASP's_error_in_b_in_HSE06_percent": 6}}, "¹¹⁵In": {"I": "9/2", "γ/2π_MHz/T": 9.386, "Q_barn": 0.77, "natural_abundance_percent": 95.71, "tests_on_radicals": {"with s-like spin": {"all_electron_a_in_HSE06_MHz": 3007, "VASP's_error_percent": {"HSE06": -3, "r²SCAN": 0, "PBEsol": 1}}, "with pure p spin": {"all_electron_a_in_HSE06_MHz": -489, "VASP's_error_percent": {"HSE06": -3, "r²SCAN": 2, "PBEsol": -2}}, "VASP's_error_in_b_in_HSE06_percent": 0}}}, "about_the_shells": "No symmetry was imposed on the runs. The approximate point group has those of the crystal's operations that keep the nearby atoms within 0.07 Å (0.2 Å in a flexible network, if its bonds match), and the main spins and their couplings within 15%, in HSE06 or on a mesh if one was run. Spins and tensors are averaged over it, since the supercell and its k-point often have less symmetry than the defect. Where they split like nuclei by more than that, the group found is too low. A shell is the nuclei of one element that lie about as far from the defect's middle and whose principal values match within about 5% of the largest, by symmetry or by chance. Its values are their mean, and its place, neighbours and axis are those of one of them. Only the defect's own atoms, those with the most spin and the most strongly coupled are given, and none that lies nearly as close to the defect's image in the next cell. The values are for one frozen structure, whose spin can be gathered on fewer atoms than ESR finds. A real centre that hops or tunnels between like distortions shows their average, and one on another of the host's sites may differ.", "approximate_point_group": "C1", "shells": [{"nucleus": "¹⁷O", "count": 1, "role": "the defect's own and the one with the most spin in HSE06", "place_Å": "0.66 0.17 0.81", "neighbours": "1 O at 1.31 Å, 1 Ti at 2.13 Å and 1 In at 2.27 Å", "spin_on_each_atom": {"HSE06": 0.531, "DD-PBE0": 0.529, "r²SCAN": 0.495, "PBEsol": 0.451}, "spin_in_its_sphere_in_HSE06": {"s": 0.009, "p": 0.45}, "isotropic_a_MHz": {"HSE06": -46.9, "DD-PBE0": -44.4, "r²SCAN": -66.8, "PBEsol": -19.8}, "core's_part_of_a_in_HSE06_MHz": 79.3, "axial_b_MHz": {"HSE06": -94.0, "DD-PBE0": -93.5, "r²SCAN": -87.7, "PBEsol": -77.4}, "principal_values_in_HSE06_MHz": [-235, 50.0, 44.1], "axis_of_b_in_HSE06": "0.63 0.53 -0.57", "quadrupole_coupling_eQVzz/h_MHz": {"HSE06": -13.0, "DD-PBE0": -13.0, "r²SCAN": -13.3, "PBEsol": -12.9}, "η_in_HSE06": 0.94}, {"nucleus": "⁴⁷Ti", "count": 1, "role": "the defect's own", "place_Å": "-0.66 -0.17 -0.81", "from_the_nearest_atom_with_the_most_spin_Å": 2.13, "neighbours": "7 O at 1.91 to 2.13 Å", "spin_on_each_atom": {"HSE06": -0.017, "DD-PBE0": -0.017, "r²SCAN": -0.02, "PBEsol": -0.018}, "spin_in_its_sphere_in_HSE06": {"s": -0.001, "p": -0.002, "d": -0.017}, "isotropic_a_MHz": {"HSE06": 1.15, "DD-PBE0": 1.12, "r²SCAN": 2.17, "PBEsol": 0.92}, "core's_part_of_a_in_HSE06_MHz": -0.88, "axial_b_MHz": {"HSE06": 0.26, "DD-PBE0": 0.26, "r²SCAN": 0.26, "PBEsol": 0.24}, "principal_values_in_HSE06_MHz": [1.66, 0.97, 0.81], "axis_of_b_in_HSE06": "-0.70 0.71 -0.05", "quadrupole_coupling_eQVzz/h_MHz": {"HSE06": 24.5, "DD-PBE0": 24.5, "r²SCAN": 23.8, "PBEsol": 23.7}, "η_in_HSE06": 0.55}, {"nucleus": "¹⁷O", "count": 1, "place_Å": "-0.21 1.15 0.74", "from_the_nearest_atom_with_the_most_spin_Å": 1.31, "neighbours": "1 O at 1.31 Å, 1 Ti at 2.09 Å and 1 In at 2.29 Å", "spin_on_each_atom": {"HSE06": 0.416, "DD-PBE0": 0.415, "r²SCAN": 0.389, "PBEsol": 0.364}, "spin_in_its_sphere_in_HSE06": {"s": 0.007, "p": 0.345}, "isotropic_a_MHz": {"HSE06": -37.7, "DD-PBE0": -35.7, "r²SCAN": -51.6, "PBEsol": -15.7}, "core's_part_of_a_in_HSE06_MHz": 61.5, "axial_b_MHz": {"HSE06": -74.2, "DD-PBE0": -74.0, "r²SCAN": -68.9, "PBEsol": -62.0}, "principal_values_in_HSE06_MHz": [-186, 39.8, 33.2], "axis_of_b_in_HSE06": "0.63 0.51 -0.58", "quadrupole_coupling_eQVzz/h_MHz": {"HSE06": -13.7, "DD-PBE0": -13.7, "r²SCAN": -13.9, "PBEsol": -13.2}, "η_in_HSE06": 0.67}, {"nucleus": "¹¹⁵In", "count": 1, "place_Å": "2.23 0.24 2.45", "from_the_nearest_atom_with_the_most_spin_Å": 2.27, "neighbours": "6 O at 2.09 to 2.27 Å", "spin_on_each_atom": {"HSE06": -0.002, "DD-PBE0": -0.002, "r²SCAN": -0.003, "PBEsol": -0.002}, "spin_in_its_sphere_in_HSE06": {"s": -0.001, "p": -0.002, "d": -0.001}, "isotropic_a_MHz": {"HSE06": -19.6, "DD-PBE0": -19.2, "r²SCAN": -24.4, "PBEsol": -23.9}, "axial_b_MHz": {"HSE06": 0.68, "DD-PBE0": 0.66, "r²SCAN": 0.83, "PBEsol": 0.53}, "principal_values_in_HSE06_MHz": [-21.0, -19.6, -18.3], "quadrupole_coupling_eQVzz/h_MHz": {"HSE06": 253, "DD-PBE0": 252, "r²SCAN": 238, "PBEsol": 238}, "η_in_HSE06": 0.17}, {"nucleus": "¹¹⁵In", "count": 1, "place_Å": "-0.54 2.69 2.40", "from_the_nearest_atom_with_the_most_spin_Å": 3.21, "neighbours": "6 O at 2.08 to 2.29 Å", "spin_on_each_atom": {"HSE06": -0.001, "DD-PBE0": -0.001, "r²SCAN": -0.001, "PBEsol": -0.001}, "spin_in_its_sphere_in_HSE06": {"s": -0.001, "p": -0.001}, "isotropic_a_MHz": {"HSE06": -17.0, "DD-PBE0": -16.8, "r²SCAN": -21.8, "PBEsol": -20.0}, "axial_b_MHz": {"HSE06": -0.32, "DD-PBE0": -0.33, "r²SCAN": -0.47, "PBEsol": -0.37}, "principal_values_in_HSE06_MHz": [-17.7, -16.8, -16.6], "axis_of_b_in_HSE06": "0.69 0.71 -0.11", "quadrupole_coupling_eQVzz/h_MHz": {"HSE06": 177, "DD-PBE0": 177, "r²SCAN": 165, "PBEsol": 166}, "η_in_HSE06": 0.16}, {"nucleus": "¹¹⁵In", "count": 1, "place_Å": "-2.75 -2.59 -0.30", "from_the_nearest_atom_with_the_most_spin_Å": 4.52, "neighbours": "6 O at 2.10 to 2.31 Å", "spin_on_each_atom": {"HSE06": -0.001, "DD-PBE0": -0.001, "r²SCAN": -0.001, "PBEsol": -0.001}, "isotropic_a_MHz": {"HSE06": -11.4, "DD-PBE0": -11.1, "r²SCAN": -14.5, "PBEsol": -14.2}, "axial_b_MHz": {"HSE06": -0.13, "DD-PBE0": -0.12, "r²SCAN": -0.12, "PBEsol": -0.06}, "principal_values_in_HSE06_MHz": [-11.6, -11.2, -11.2], "axis_of_b_in_HSE06": "0.49 0.75 0.45", "quadrupole_coupling_eQVzz/h_MHz": {"HSE06": 202, "DD-PBE0": 201, "r²SCAN": 193, "PBEsol": 194}, "η_in_HSE06": 0.39}, {"nucleus": "¹⁷O", "count": 1, "place_Å": "-1.46 -1.06 0.69", "from_the_nearest_atom_with_the_most_spin_Å": 2.46, "neighbours": "1 Ti at 1.92 Å and 3 In at 2.23 to 2.36 Å", "spin_on_each_atom": {"HSE06": 0.03, "DD-PBE0": 0.031, "r²SCAN": 0.043, "PBEsol": 0.052}, "spin_in_its_sphere_in_HSE06": {"p": 0.028}, "isotropic_a_MHz": {"HSE06": -0.06, "DD-PBE0": 0.07, "r²SCAN": -3.44, "PBEsol": -0.76}, "core's_part_of_a_in_HSE06_MHz": 4.64, "axial_b_MHz": {"HSE06": -5.45, "DD-PBE0": -5.55, "r²SCAN": -7.23, "PBEsol": -8.01}, "principal_values_in_HSE06_MHz": [-11.0, 5.95, 4.82], "axis_of_b_in_HSE06": "0.91 -0.41 0.10", "quadrupole_coupling_eQVzz/h_MHz": {"HSE06": 1.99, "DD-PBE0": 1.98, "r²SCAN": 1.96, "PBEsol": 1.74}, "η_in_HSE06": 0.1}, {"nucleus": "¹¹⁵In", "count": 1, "place_Å": "1.67 -2.57 4.80", "from_the_nearest_atom_with_the_most_spin_Å": 4.94, "neighbours": "6 O at 2.13 to 2.24 Å", "spin_on_each_atom": {"HSE06": 0.0, "DD-PBE0": 0.0, "r²SCAN": 0.0, "PBEsol": 0.001}, "isotropic_a_MHz": {"HSE06": -5.38, "DD-PBE0": -5.18, "r²SCAN": -11.6, "PBEsol": -11.1}, "axial_b_MHz": {"HSE06": 0.46, "DD-PBE0": 0.47, "r²SCAN": 0.68, "PBEsol": 0.82}, "principal_values_in_HSE06_MHz": [-5.89, -5.77, -4.47], "axis_of_b_in_HSE06": "0.27 -0.61 0.74", "quadrupole_coupling_eQVzz/h_MHz": {"HSE06": 91.5, "DD-PBE0": 91.4, "r²SCAN": 87.9, "PBEsol": 89.3}, "η_in_HSE06": 0.97}], "agreement_between_methods": {"about": "Each is against HSE06. The overlap is 1 − Σ|s − s′|/Σ(|s| + |s′|) over all atoms, and is 1 where their spins are the same. The counts and the mean are over the shells above that have a principal value of 5 MHz or more in HSE06, and the mean is of the changes' sizes, in the principal value whose axis lies nearest to that of HSE06's largest. DD-PBE0 has nearly HSE06's share of exact exchange in this host, so their agreement is little test.", "DD-PBE0": {"overlap_of_the_atoms'_spins": 1.0, "shells_with_the_same_sign_of_a": "6 of 7", "same_strongest_shell": true, "mean_change_in_the_largest_principal_value_percent": 2}, "r²SCAN": {"overlap_of_the_atoms'_spins": 0.94, "shells_with_the_same_sign_of_a": "7 of 7", "same_strongest_shell": true, "mean_change_in_the_largest_principal_value_percent": 37}, "PBEsol": {"overlap_of_the_atoms'_spins": 0.87, "shells_with_the_same_sign_of_a": "7 of 7", "same_strongest_shell": true, "mean_change_in_the_largest_principal_value_percent": 39}}, "host_crystal": {"space_group": "Ia-3", "primitive_cell_Å": ["5.0785 5.0785 5.0785", "5.0785 -5.0785 -5.0785", "-5.0785 5.0785 -5.0785"], "supercell_matrix": [[-1, 1, 0], [-1, -1, -2], [-1, -2, -1]], "nearest_image_Å": 14.4}, "run_times": ["a rough start in PBEsol or PBEsol+U, an HSE06 relaxation, and the couplings in HSE06 and then in the three other methods, in VASP (161 atoms): 9,669 s on 32 vCPUs (AMD EPYC)."]}